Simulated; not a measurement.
{"formula": "PdCu3N", "space_group": "Pm-3m", "property": "surface energy and work function", "of": {"face": "(1 1 1)", "terminations": ["N, with PdCu3 at 1.11 Å beneath it as cut", "PdCu3, with N at 1.11 Å beneath it as cut"]}, "method": {"name": "r²SCAN on a slab", "program": "dft", "known_error": "In our r²SCAN tests, work functions were 0.2 eV too low on average and up to 0.7 (37 faces of 16 crystals), and five elements' mean surface energies within 21% of measurement; compounds' are untested."}, "notes": ["The surface stress is rough: in our test on one face of a metal, it went from 0.8 to 1.9 N/m with the mesh and the thickness.", "The cut breaks 23.5 Cu–Cu (2.72 Å), 23.5 Pd–Cu (2.72 Å) and 11.7 Cu–N (1.92 Å) bonds per nm², for the two new faces together.", "The slab's two sides differ, so its energy and stress are their means, and any pair of numbers is in the order of the terminations.", "The slab is bare and stoichiometric. A learned potential (PET-OMat) chose its cut and starting positions, from which r²SCAN relaxed it, with its middle held. A reconstruction may have been missed, and no other thickness was tried."], "caution": "The crystal's structure or ground state is in some doubt; see the notes after the results.", "structure": {"cell": {"a": 3.843}, "sites": [["Pd", "1a", 0, 0, 0], ["Cu", "3c", 0, 0.5, 0.5], ["N", "1b", 0.5, 0.5, 0.5]], "relaxed_in": "r²SCAN", "starting_structure": "a calculated one from the Open Quantum Materials Database", "slab": {"atoms": 30, "thickness_A": 13.3, "surface_cell": {"a": 5.44, "b": 5.44, "gamma": 60.0}}}, "values": {"mean_surface_energy_J_per_m2": 1.61, "work_function_eV": [5.88, 5.03], "mean_tensile_surface_stress_averaged_over_directions_N_per_m": 1.5, "outer_atoms_move_out_from_slab_middle_A": [{"N": -0.24}, {"Pd": -0.1, "Cu": -0.1}]}, "ground_state": {"method": "r²SCAN", "program": "dft", "energy_above_hull_meV_per_atom": 131, "magnetic_order": "none"}, "notes_on_the_results": {"notes": ["Another cut of this face gives 1.6 J/m².", "The remaining notes are on the crystal's structure and ground state.", "The ground state's bands, in r²SCAN, touch or overlap only slightly, and that functional can close a real gap."]}, "run_times": {"this_property": ["The learned potential PET-OMat, first guess at the structure, which DFT may not use (5 atoms): 10 s on 4 vCPUs (AMD EPYC).", "The learned potential PET-OMat, screening and relaxations of candidate slabs, 3 runs (at most 112 atoms): from 36 s (1 face) to 2.3 min (7 faces) on 16 vCPUs, summing to 3.6 min.", "r²SCAN relaxation in a fixed cell, 5 runs (cell with vacuum): from 18 s (20 atoms, 100 k-points, 4 steps) to 84 s (60 atoms, 28 k-points, 5 steps) on 16 vCPUs (AMD EPYC), summing to 3.8 min.", "r²SCAN single point, 7 runs: from 18 s (10 atoms, 1,920 k-points) to 1.9 min (60 atoms, 80 k-points, cell with vacuum) on 16 vCPUs (AMD EPYC), summing to 5.5 min.", "r²SCAN single point, 3 runs (5 atoms): from 14 s (3,825 k-points) to 32 s (3,600 k-points) on 4 vCPUs (AMD EPYC), summing to 61 s.", "Together these used 3.5 vCPU-hours.", "These runs were for 5 cuts of its faces together."]}}